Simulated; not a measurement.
{"formula": "Y3Fe8Co", "space_group": "R-3m", "property": "magnetic ground state among collinear orders", "method": {"name": "r²SCAN", "program": "dft", "known_error": "On metals of V to Ni other than oxides and halides in our tests, it told rightly whether a magnet has a net moment or is an antiferromagnet in 82 of 96, made strong magnets' net moments 14% too large on average, and gave moments to 13 of 22 that have no magnetic order. Its competing phases and elements may have used any of our builds. Put on one zero, their energies agreed within 0.13 meV per atom in nine of ten, but about one magnetic run in fifty ended in another state."}, "notes": ["The moments are spins alone, and a site's is that within a sphere whose radius is about 0.4 of its atom's shortest bond.", "A label such as Y1 counts that element's sites, in the structure's order.", "Moments that are too large can reverse the polarisation's sign, as they do in iron.", "r²SCAN puts the magnetic metals Cr, Fe and Co too low in energy beside many of their compounds, so one that has been made can seem unstable, most of all where that element is among its competing phases.", "In our tests r²SCAN made most magnetic metals' net moments too large, a few by over half. A weak moment can be several times too large, and even a large one may not be real."], "caution": "Some of these results are doubtful; see the notes after them.", "structure": {"cell": {"a": 5.179, "c": 24.217}, "sites": [["Y", "3a", 0, 0, 0], ["Y", "6c", 0, 0, 0.1422], ["Fe", "6c", 0, 0, 0.3327], ["Fe", "18h", 0.1657, 0.8343, 0.4144], ["Co", "3b", 0, 0, 0.5]], "relaxed_in": "r²SCAN", "starting_structure": "a calculated one from the Open Quantum Materials Database"}, "values": {"magnetic_order": "ferromagnetic", "kind_of_order_is_decided_in_this_method": true, "net_moment_μB_per_formula_unit": 18.94, "magnetisation_T": 1.18, "site_moments_μB": {"Y1": -0.39, "Y2": -0.48, "Fe1": 2.69, "Fe2": 2.7, "Co": 1.63}, "spin_polarisation_at_fermi_level_percent": -48, "list_of_orders": [{"order": "parallel spins", "energy_meV_per_magnetic_atom": 0}, {"order": "spins opposed in none of the Fe1–Fe2 pairs at 2.47 Å, half of the Co–Fe2 pairs at 2.55 Å and half of the Co–Fe1 pairs at 4.05 Å (0.7 μB on Co)", "energy_meV_per_magnetic_atom": 91}, {"order": "spins opposed in half of the Fe1–Fe2 pairs at 2.47 Å, none of the Co–Fe2 pairs at 2.55 Å and all of the Co–Fe1 pairs at 4.05 Å", "energy_meV_per_magnetic_atom": 126}, {"order": "spins opposed in all of the Fe1–Fe2 pairs at 2.47 Å, none of the Co–Fe2 pairs at 2.55 Å and all of the Co–Fe1 pairs at 4.05 Å", "energy_meV_per_magnetic_atom": 240}]}, "ground_state": {"method": "r²SCAN", "program": "dft", "energy_above_hull_meV_per_atom": 21}, "notes_on_the_results": {"notes": ["By their coarse meshes of k-points, the list's energies can be several meV off.", "The polarisation is averaged over about 0.1 eV, and is negative since it favours the minority spin.", "The opposed moments on Y are too small to count in the order's name, and over 0.5 μB they would make it ferrimagnetic.", "This is the lowest state found from 17 collinear starts. The list's distances and energies, per Fe or Co atom, are from rougher runs with fewer k-points, on the structure relaxed from parallel spins. With the two compared states relaxed and with the full k-points, the best other state lies 79 meV per Fe or Co atom higher. The list leaves out further states, from +131 up."]}}